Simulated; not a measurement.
{"guest": "N", "face": "Mo(111)", "about": "N on the face and between the atoms under it. That bears on whether it gathers at the face of a growing film of Mo, or is buried in it. The face was cut from the crystal with a = 3.15 Å.", "coverage": "5 N atoms in the cell, or 9.7 on each nm². One goes under the face while the others stay on their sites.", "method": "Plane-wave PAW DFT in VASP 6.6.1, with its usual datasets at 450 eV. rev-vdW-DF2 made the structures, from the proposals of the learned potential PET-MAD. RPBE, BEEF-vdW and r²SCAN+rVV10 are single points on those, with all lengths scaled to each one's own lattice. The face is an ideal one, in a small cell with no other defect, and energies are electronic unless they say otherwise. The slab is Mo36, 9.7 Å thick with its lowest 9 atoms held, in a cell of 0.52 nm² by 23.5 Å. Its k-mesh is 3×3 for structures and 5×5 for energies, which are extrapolated from a Gaussian smearing of 0.2 eV, and have a dipole correction. The slab's runs have no spin, and each state was tested for a magnet from one start in rev-vdW-DF2. As the clean slab relaxed, an atom moved by 0.34 Å from the ideal cut. Against rev-vdW-DF2's, lengths are +0.9% in RPBE, +0.6% in BEEF-vdW, +0.0% in r²SCAN+rVV10. A depth is measured from the surface that a ball of radius 4 Å traces as it rolls over the film's nuclei. An atom is on the face where that is negative, shallow down to 2.15 Å, and deep from there to 4.3 Å.", "search": "PET-MAD relaxed 64 layers on the lone atom's sites, and DFT 2 of them. The layer is the lowest whose atoms all stay apart and on the face. The atom that goes under is PET-MAD's most weakly bound, among those whose removal moves no other by over 0.9 Å, if there are any. PET-MAD relaxed 465 starts of that atom, on the face and under it, and found 60 minima that leave the other atoms on their sites. DFT relaxed the lowest few of each zone, and also started in up to three shallow holes where PET-MAD has no minimum. A zone's state is the lowest that ended there. Any structure in which whole planes of the film had slid was set aside, even if lower, since these values are for the unfaulted film. PET-MAD then tried 96 bands between near minima, and 48 pushes of the atom. A top is the highest saddle that DFT converged on the lowest route that was found between two states, and was followed down on both sides. A route may begin at any site on the face whose depth is less than −0.8 Å, since moves along the face are taken to be easier. A lower state or route may exist, and a hop this near the face needn't have the bulk's barrier. Last, as a test, each buried state with a film atom over 0.6 Å off its clean site was shaken at random, by about 0.08 Å an atom, and relaxed again. One such shake can miss an unstable state.", "known_errors": ["Our check against measurements, mostly quoted ones, had only lone atoms in pure metals, with no halogen and only two on a lattice site. It added the interstitials' zero-point energies. For the deepest H's energy against the enthalpy of solution in the bulk, in 14 cases (H), rev-vdW-DF2 was off by a mean 0.11 eV (24% of their mean size), and by 21% in the changes between them, which met our mark. The first figure is 42% in RPBE, 52% in BEEF-vdW and 23% in r²SCAN+rVV10. For the face's state against the deepest, beside the enthalpy of segregation, in 15 cases (C, S, Si and H), rev-vdW-DF2 was off by a mean 0.29 eV (23% of their mean size), and by 56% in the changes between them, which missed our mark. The first figure is 25% in RPBE, 25% in BEEF-vdW and 30% in r²SCAN+rVV10. Those on a lattice site were off by 0.70 eV (50%) and 0.75 eV (79%), against measurements that we had marked beforehand as weak.", "For the barriers against measured ones, most of which are of diffusion in the bulk and were set beside the inner hop's, in 15 cases (C, H, N and O), rev-vdW-DF2 was off by a mean 0.24 eV (18% of their mean size), and by 34% in the changes between them, which missed our mark. The first figure is 17% in RPBE, 19% in BEEF-vdW and 19% in r²SCAN+rVV10.", "In random samples, the differences between a case's states and tops moved by a mean 0.01 eV (1% of their mean size) and at most 0.10 eV, in 174 cases, with two more k-points each way in rev-vdW-DF2. Lone atoms' formation energies then moved by a mean 0.01 eV (1% of their mean size) and at most 0.14 eV, in 171 cases. The Bader charges' grid wasn't tested.", "Our DFT code, a second code with its own datasets, differed on the energies between states and tops by a mean 0.02 eV (1% of their mean size) and at most 0.14 eV, in 122 cases, and in r²SCAN+rVV10 by a mean 0.02 eV (1% of their mean size) and at most 0.15 eV, in 122 cases. It didn't repeat the formation energies.", "On lattice sites, a larger slab moved those differences in rev-vdW-DF2 by a mean 0.11 eV (13% of their mean size) and at most 0.53 eV, in 18 cases, and the formation energies by a mean 0.09 eV (5% of their mean size) and at most 0.59 eV, in 20 cases.", "Between the atoms, a larger slab moved those differences in rev-vdW-DF2 by a mean 0.08 eV (4% of their mean size) and at most 0.37 eV, in 9 cases, and the formation energies by a mean 0.05 eV (4% of their mean size) and at most 0.20 eV, in 9 cases.", "With three times the starts, on the same potential, 1 of 119 states and 1 of 15 tops were new or over 0.05 eV lower."], "states": {"on the face": {"mean_formation_energy_eV": {"from": "NH3 less 3/2 H2, in the gas", "rev-vdW-DF2": -0.57, "RPBE": -0.14, "BEEF-vdW": -0.38, "r²SCAN+rVV10": -0.48, "range": "0.43 eV, 110% of their mean size", "signs": "agree"}, "in_rev-vdW-DF2": {"depth_Å": -1.49, "height_over_the_clean_face's_outermost_atoms_Å": 1.99, "nearest_neighbours_Å": {"Mo": [1.84, 1.92]}, "nearest_other_guest_Å": 2.85, "bader_charge_e": -1.04, "largest_move_of_a_film_atom_Å": 1.41, "strain_energy_of_the_film_without_its_guests_on_the_structures_mesh_eV": 4.91, "wavenumbers_cm-1": "234 506 666", "it_and_its_neighbours_Å": "N 0.00 0.00 1.99; Mo -0.29 -1.44 0.88; Mo 0.39 1.29 0.63; N 2.30 0.94 0.41; N -2.14 -1.14 0.49; N -0.47 2.79 -0.31; N 0.99 -2.51 -0.39"}}, "shallow": {"energy_over_that_on_the_face_eV": {"rev-vdW-DF2": 0.78, "RPBE": 1.07, "BEEF-vdW": 1.03, "r²SCAN+rVV10": 0.92, "range": "0.29 eV, 31% of their mean size", "signs": "agree"}, "in_rev-vdW-DF2": {"depth_Å": 1.94, "height_over_the_clean_face's_outermost_atoms_Å": -2.34, "nearest_neighbours_Å": {"Mo": [1.97, 2.08, 2.09, 2.14, 2.18, 2.22]}, "nearest_other_guest_Å": 3.2, "bader_charge_e": -1.4, "largest_move_of_a_film_atom_Å": 1.33, "strain_energy_of_the_film_without_its_guests_on_the_structures_mesh_eV": 5.34, "wavenumbers_cm-1": "434 452 662", "it_and_its_neighbours_Å": "N 0.00 0.00 -2.34; Mo 0.51 0.97 -0.70; Mo -0.89 -1.48 -3.50; Mo 0.49 0.88 -4.17; Mo -1.96 0.86 -2.28; Mo 1.80 -1.22 -2.36; Mo -0.63 -1.49 -0.82; N 0.20 -0.38 0.83; N 3.12 -2.53 1.19; N -2.56 1.73 -0.31; N -1.14 -3.53 -0.32"}}, "deep": {"energy_over_that_on_the_face_eV": {"rev-vdW-DF2": 1.06, "RPBE": 1.31, "BEEF-vdW": 1.25, "r²SCAN+rVV10": 1.18, "range": "0.25 eV, 21% of their mean size", "signs": "agree"}, "in_rev-vdW-DF2": {"depth_Å": 2.38, "height_over_the_clean_face's_outermost_atoms_Å": -3.33, "nearest_neighbours_Å": {"Mo": [2.02, 2.03, 2.09, 2.13, 2.18, 2.18]}, "nearest_other_guest_Å": 3.4, "bader_charge_e": -1.41, "largest_move_of_a_film_atom_Å": 1.56, "strain_energy_of_the_film_without_its_guests_on_the_structures_mesh_eV": 5.19, "wavenumbers_cm-1": "414 528 658", "it_and_its_neighbours_Å": "N 0.00 0.00 -3.33; Mo -1.30 -0.12 -1.79; Mo 1.72 0.01 -4.41; Mo -1.07 0.00 -5.13; Mo 1.42 0.01 -1.75; Mo 0.16 -2.17 -3.34; Mo 0.16 2.17 -3.39; N 1.17 3.37 0.57; N -3.69 1.04 1.13; N 2.24 -1.26 -0.35; N -0.27 -0.04 0.06"}}}, "barriers": {"rates": "By transition-state theory for one atom, at kT/h over the highest in free energy of the top and the two states, with no tunnelling or count of equivalent paths. Only that atom vibrates, harmonically and as in rev-vdW-DF2, with modes under 50 cm⁻¹ raised to that. At a top it has the two modes across its own motion.", "°C": [200, 300, 400], "from the face to the shallow state": {"route": "PET-MAD's route has 6 saddles, of which DFT tried the highest 4. DFT tried the tops of 2 routes.", "inward": {"barrier_eV": {"rev-vdW-DF2": 2.04, "RPBE": 2.21, "BEEF-vdW": 2.16, "r²SCAN+rVV10": 2.2, "range": "0.17 eV, 8% of their mean size"}, "rev-vdW-DF2_zero_point_change_to_the_top_eV": -0.02, "rev-vdW-DF2_prefactor_at_300_°C_per_s": "5.9e+12", "log10_rate_constant_per_s": {"rev-vdW-DF2": [-8.7, -5.0, -2.3], "RPBE": [-10.6, -6.5, -3.6], "BEEF-vdW": [-10.1, -6.0, -3.2], "r²SCAN+rVV10": [-10.5, -6.4, -3.5], "range": [1.9, 1.5, 1.3]}}, "outward": {"barrier_eV": {"rev-vdW-DF2": 1.26, "RPBE": 1.14, "BEEF-vdW": 1.14, "r²SCAN+rVV10": 1.28, "range": "0.14 eV, 12% of their mean size"}, "rev-vdW-DF2_zero_point_change_to_the_top_eV": -0.03, "rev-vdW-DF2_prefactor_at_300_°C_per_s": "8.3e+12", "log10_rate_constant_per_s": {"rev-vdW-DF2": [-0.2, 2.1, 3.7], "RPBE": [1.1, 3.2, 4.7], "BEEF-vdW": [1.1, 3.2, 4.7], "r²SCAN+rVV10": [-0.4, 1.9, 3.6], "range": [1.5, 1.3, 1.1]}}, "top_in_rev-vdW-DF2": {"depth_Å": 1.6, "height_over_the_clean_face's_outermost_atoms_Å": -2.34, "nearest_neighbours_Å": {"Mo": [1.99, 2.02, 2.11, 2.12, 2.14, 2.16]}, "nearest_other_guest_Å": 3.3, "bader_charge_e": -1.43, "largest_move_of_a_film_atom_Å": 1.99, "strain_energy_of_the_film_without_its_guests_on_the_structures_mesh_eV": 5.3, "wavenumbers_cm-1": "456 585", "it_and_its_neighbours_Å": "N 0.00 0.00 -2.34; Mo -1.42 0.01 -0.94; Mo 1.67 0.01 -3.48; Mo 0.06 2.11 -2.29; Mo -1.10 0.02 -4.15; Mo 1.46 -0.01 -0.77; Mo 0.10 -2.16 -2.41; N -1.68 -1.20 0.74; N 1.08 -3.40 1.27; N 3.19 0.93 -0.16; N 0.16 2.57 -0.28"}, "minima_on_its_two_sides_in_rev-vdW-DF2": {"outer": {"is": "with a further guest on another site", "depth_Å": 1.19, "eV_against_the_top_on_the_structures_mesh": -0.76}, "inner": {"is": "shallow", "depth_Å": 1.73, "eV_against_the_top_on_the_structures_mesh": -1.11}}}, "from the shallow state to the deep state": {"route": "PET-MAD's route has 6 saddles, of which DFT tried the highest 4.", "inward": {"no_single_barrier_or_rate": "In rev-vdW-DF2 on the structures' mesh, the route passes a minimum 0.20 eV under this state, at a depth of 0.5 Å, from which it has to climb 1.48 eV. That minimum would hold the atom, and the top's height wouldn't give the time that this way takes.", "top_over_this_state_eV": {"rev-vdW-DF2": 1.25, "RPBE": 1.04, "BEEF-vdW": 1.11, "r²SCAN+rVV10": 1.27, "range": "0.23 eV, 20% of their mean size"}}, "outward": {"no_single_barrier_or_rate": "In rev-vdW-DF2 on the structures' mesh, the route passes a minimum 0.50 eV under this state, at a depth of 0.5 Å, from which it has to climb 1.45 eV. That minimum would hold the atom, and the top's height wouldn't give the time that this way takes.", "top_over_this_state_eV": {"rev-vdW-DF2": 0.97, "RPBE": 0.81, "BEEF-vdW": 0.88, "r²SCAN+rVV10": 1.01, "range": "0.20 eV, 22% of their mean size"}}, "top_in_rev-vdW-DF2": {"depth_Å": 0.9, "height_over_the_clean_face's_outermost_atoms_Å": -1.89, "nearest_neighbours_Å": {"Mo": [1.97, 1.98, 2.0, 2.01]}, "nearest_other_guest_Å": 2.96, "bader_charge_e": -1.33, "largest_move_of_a_film_atom_Å": 2.64, "strain_energy_of_the_film_without_its_guests_on_the_structures_mesh_eV": 5.33, "wavenumbers_cm-1": "550 641", "it_and_its_neighbours_Å": "N 0.00 0.00 -1.89; Mo -1.57 1.10 -2.35; Mo 1.36 1.26 -1.23; Mo -0.27 -1.26 -3.42; Mo 0.50 -1.22 -0.37; N -2.90 -2.05 0.38; N 3.66 2.30 1.31; N 1.91 0.20 0.36; N -1.85 1.92 -0.42"}, "minima_on_its_two_sides_in_rev-vdW-DF2": {"outer": {"is": "with one of the layer's guests under the face", "depth_Å": 0.52, "eV_against_the_top_on_the_structures_mesh": -1.48}, "inner": {"is": "with a further guest on another site", "depth_Å": 1.21, "eV_against_the_top_on_the_structures_mesh": -0.56}}}}, "doubts": ["Some of these results are doubtful; see the notes after them."], "notes_on_the_results": {"doubts": ["The layer has rebuilt the face, with one of the film's atoms 1.4 Å off its clean site. The film's sites are counted from that form, and other such forms may be lower.", "The shallow state isn't the lowest that was found. A structure with one of the layer's guests under the face lies 0.20 eV lower, in rev-vdW-DF2 on the structures' mesh, and such structures weren't sought for themselves.", "The top before the shallow state has a whole plane of the film shifted sideways by 0.3 Å, so its energy may depend on the slab's size.", "The top before the shallow state is mainly a motion of other atoms than the one that goes in, so its prefactors are rough.", "The top before the deep state has a whole plane of the film shifted sideways by 0.6 Å, so its energy may depend on the slab's size.", "The top before the deep state has a minimum on its outer side that lies 0.20 eV under that side's state, so the barrier from there is that much higher."]}, "run_times": ["rev-vdW-DF2 single points on a crystal at several volumes in VASP (1 atoms): 353 s on 16 vCPUs (AMD EPYC).", "RPBE single points on a crystal at several volumes in VASP (1 atoms): 25 s on 16 vCPUs (AMD EPYC).", "BEEF-vdW single points on a crystal at several volumes in VASP (1 atoms): 420 s on 16 vCPUs (AMD EPYC).", "r²SCAN+rVV10 single points on a crystal at several volumes in VASP (1 atoms): 94 s on 16 vCPUs (AMD EPYC).", "a search with the learned potential PET-MAD, 9 runs (36 to 41 atoms): 14 to 2,011 s each on 16 vCPUs (AMD EPYC, Intel Xeon).", "rev-vdW-DF2 relaxation of a slab in VASP, with the learned potential PET-MAD choosing the steps, 22 runs (36 to 41 atoms): 346 to 2,235 s each on 16 vCPUs (AMD EPYC, Intel Xeon).", "rev-vdW-DF2 single point on a slab in VASP, with Bader's charges by critic2, 9 runs (36 to 41 atoms): 460 to 939 s each on 16 vCPUs (AMD EPYC, Intel Xeon).", "RPBE, BEEF-vdW and r²SCAN+rVV10 single points on a slab in VASP, 6 runs (36 to 41 atoms): 1,402 to 4,000 s each on 16 vCPUs (AMD EPYC, Intel Xeon).", "rev-vdW-DF2 test for spin in VASP (36 atoms): 1,509 s on 16 vCPUs (AMD EPYC).", "rev-vdW-DF2 test for spin, force constants of a guest, and single point without it in VASP, 6 runs (41 atoms): 1,536 to 2,918 s each on 16 vCPUs (AMD EPYC, Intel Xeon).", "rev-vdW-DF2 search for a saddle in VASP, with the learned potential PET-MAD choosing the steps, 10 runs (41 atoms): 961 to 1,986 s each on 16 vCPUs (AMD EPYC, Intel Xeon).", "rev-vdW-DF2 relaxations from a saddle's two sides in VASP, with the learned potential PET-MAD choosing the steps, 2 runs (41 atoms): 2,028 to 2,113 s each on 16 vCPUs (AMD EPYC).", "rev-vdW-DF2 relaxation of a molecule, and its single points in four functionals, in VASP, 2 runs (2 to 4 atoms): 132 to 197 s each on 16 vCPUs (AMD EPYC, Intel Xeon)."]}